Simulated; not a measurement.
{"formula": "Hf4Pd2In5", "space_group": "P2/m", "property": "optical response and colour of a metal", "method": {"name": "r²SCAN", "program": "dft", "known_error": "In our tests on 21 metals, its reflectance near 633 nm missed the measured one by 4 percentage points in the median, but by 19 to 28 in copper, TiN and AuAl₂, and in an earlier test by 38 in VN."}, "notes": ["The spectrum is that of independent particles, without local fields or spin–orbit coupling. The free electrons' damping isn't calculated, but taken as 0.1 eV. The transitions between bands are smeared by 0.1 eV, and their lifetimes, which would smooth peaks and dips, are left out.", "A reflectance is a flat surface's at normal incidence, and the colour is that of its mirror reflection in daylight. They and ε are means over polarisations. The film is free-standing and has that mean ε, and the sunlight is AM1.5G. The sphere is far smaller than the wavelength, and a value for a range is a mean over photon energy.", "The lowest plasmon is taken as the first energy at which ε₁ rises through zero with an ε₂ under 2, or under 5 if that zero is sharp. The strongest peak of energy loss can lie far higher. Over 8 eV ε₁ often grazes zero, so the plasmon can be many eV wide, and another zero could have counted. Its energy hasn't been tested against measurement."], "structure": {"cell": {"a": 7.564, "b": 3.259, "c": 9.328, "beta": 93.76}, "sites": [["Hf", "2m", 0.2776, 0, 0.5667], ["Hf", "2m", 0.3094, 0, 0.139], ["Pd", "2n", 0.4211, 0.5, 0.3647], ["In", "1b", 0, 0.5, 0], ["In", "2n", 0.0396, 0.5, 0.329], ["In", "2n", 0.3425, 0.5, 0.8586]], "relaxed_in": "r²SCAN", "starting_structure": "a calculated one from the Alexandria database"}, "values": {"unscreened_plasma_energy_of_free_electrons_eV": 3.07, "least_unscreened_plasma_energy_over_polarisations_eV": 2.44, "polarisation_of_plasmon_and_onset": "in the direction in which the crystal conducts best", "lowest_plasmon_eV": 13.54, "interband_onset_eV": null, "reflectance_percent": {"450 nm": 53, "550 nm": 55, "633 nm": 56, "650 nm": 57}, "permittivity_at_633_nm": {"ε1": 0.15, "ε2": 23}, "interband_ε2": {"0.5 eV": 70, "0.75 eV": 43, "1 eV": 34, "1.25 eV": 29, "1.5 eV": 30, "2 eV": 23, "3 eV": 15, "5 eV": 10}, "colour_CIELAB": {"L*": 79, "a*": 0, "b*": 2, "C*": 2}, "sunlight_absorbed_by_an_opaque_piece_percent": 42, "daylight_through_a_10_nm_film_percent": 21, "width_of_hyperbolic_range_eV": 0.0, "absorption_of_a_small_sphere_in_water_um2_per_um3": {"400 to 700 nm": 14, "700 to 1350 nm": 4.4}, "mean_interband_ε2_from_800_to_2500_nm": 39}, "ground_state": {"method": "r²SCAN", "program": "dft", "energy_above_hull_meV_per_atom": 38, "magnetic_order": "none"}, "notes_on_the_results": {"notes": ["The free electrons' plasma energy is 3.07 eV (4.0 along b, 2.6 at 7° from a and 2.4 nearly perpendicular to the ab plane). The plasmon is given for light polarised in the direction in which the crystal conducts best. That polarisation's ε₁ first rises through zero at 1.15 eV, but with an ε₂ of 29 that is too damped to count as a plasmon. The lowest zero that is sharp, or has little loss, is the plasmon at 13.54 eV.", "For light polarised in the direction in which the crystal conducts best, the ε₂ of the transitions between bands is already over 1 at 0.3 eV, the lowest energy that is looked at, so no onset is given. A clear window, in which it stays under 1 just above the plasmon, is looked for only where the plasmon lies under 5 eV.", "At 633 nm, by axis, ε is −1.6 + 21i along b, −1.2 + 25i at 31° from c and 3.3 + 23i at 27° from a. Depending on the polarisation, the reflectance runs from 54 to 58%, a contrast of 4 points.", "The absorption of a small sphere of it in water has no strong, clear peak between 0.5 and 5 eV, but rises to 51 μm² per μm³ by 5 eV. The sphere's plasmon needs ε₁ near −3.5 and a small ε₂.", "From 0.3 eV, the lowest energy that is looked at, to 1.42 eV, ε₁ is negative for one polarisation and positive for another, and that is the widest of several such stretches. But to count as hyperbolic it has to be larger in size than ε₂ in both, and no such range is 0.05 eV wide. Within that stretch it comes nearest at 0.36 eV, where ε is −53 + 94i along b and 22 + 105i at 40° from c."]}, "run_times": {"this_property": ["r²SCAN single point with independent-particle optics (11 atoms, 264 k-points, 132-point k-mesh for the optics, 201 bands, k·p interpolation between the k-points): 77 s on 16 vCPUs (AMD EPYC)."]}}